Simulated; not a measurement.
{"formula": "InSb", "space_group": "F-43m", "property": "a calculation that gave no result", "of": "the cohesive energy", "method": {"name": "diffusion Monte Carlo on cohesion, starting from the crystal as relaxed in r²SCAN+rVV10", "program": "Quantum ESPRESSO 7.5", "in_general": "Fixed-node diffusion Monte Carlo on LDA's orbitals with ccECP pseudopotentials, extrapolated from two supercells and two time steps, without vibrations or spin–orbit coupling. In our tests this set-up missed twelve simple crystals' measurements without zero-point energy (Goldzak et al., 2022) by 0.05 eV per atom on average and 0.12 at most. r²SCAN's average was 0.06. This set-up missed some compounds of Ti or later groups' metals by up to 0.8. Quantum ESPRESSO gives the crystal's orbitals and size corrections, and QMCPACK its energy. The free atoms are QMCPACK's on PySCF's orbitals, or PySCF's alone for H, Li, Be, Na and Mg. Our own scripts extrapolate the energies."}, "notes": ["Its times may leave out other runs that it had begun."], "structure": {"cell": {"a": 6.522}, "sites": [["In", "4a", 0, 0, 0], ["Sb", "4c", 0.25, 0.25, 0.25]], "relaxed_in": "r²SCAN+rVV10", "starting_structure": "a measured one from the Crystallography Open Database"}, "notes_on_the_results": {"notes": ["The calculation failed on InSb in F-43m. It has almost no gap in LDA, whose orbitals this tool takes, and the tool is set up only for a clear one."]}, "run_times": {"this_calculation": ["Quantum ESPRESSO, LDA ground states without and with the KZK finite-size correction (2 atoms, 6×6×6 k-mesh, 80 Ry cutoff): 18 s on 16 vCPUs (AMD EPYC)."]}}